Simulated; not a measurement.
{"formula": "C8H12Cl2N6O4", "space_group": "C2/c", "property": "orbital make-up of the electronic states", "method": {"name": "r²SCAN+rVV10, with Löwdin's projections of the states", "program": "our DFT code", "known_error": "In our tests on 61 crystals, our DFT code and VASP agreed within 0.05 eV on a centre and 1 point on a share nine times in ten, but another choice of orbitals often changes a share by 10 to 60% of itself, and typically moves a centre by 0.1 eV, or by 0.3 for an early metal's d and 0.7 for a metal's p."}, "notes": ["Our DFT code projects the states on free atoms' orbitals, made orthogonal by Löwdin's method, and our own script averages over energy, so counts and shares are approximate.", "A shell's centre is the mean energy of the middle 80% of its filled states, over all its element's atoms, and its marks are the means around their 10% and 90% points. Its count includes its share of the bonds, so a formally empty shell has one too.", "Energies are from the valence-band top, and states are counted down to −12 eV. A shell may have gaps between its marks, so its centre is a mean and needn't be a level. Weight in a distant band can pull a mark far out, and the centre too.", "The shares of the highest filled and the lowest empty state are means over any states that are degenerate with them. Those within 0.3 eV can differ, since a flatter band nearby can outweigh that state.", "The rest of the states lies in shells that aren't named, such as most elements' outer s, or in no orbital, as between the atoms."], "caution": "Some of these results are doubtful; see the notes after them.", "values": {"filled_shells": {"C 2p": {"electrons_per_atom": 2.1, "centre_eV": -6.17, "lower_mark_eV": -9.8, "upper_mark_eV": -1.1}, "H 1s": {"electrons_per_atom": 0.5, "centre_eV": -8.68, "lower_mark_eV": -11.3, "upper_mark_eV": -6.8}, "O 2p": {"electrons_per_atom": 4.6, "centre_eV": -3.75, "lower_mark_eV": -7.4, "upper_mark_eV": -1.0}, "N 2p": {"electrons_per_atom": 4.2, "centre_eV": -6.22, "lower_mark_eV": -10.6, "upper_mark_eV": -1.7}, "Cl 3p": {"electrons_per_atom": 5.1, "centre_eV": -3.87, "lower_mark_eV": -7.0, "upper_mark_eV": -2.0}}, "shares_within_0.3_eV_of_the_valence_band_top_percent": {"C 2p": 54, "O 2p": 26, "Cl 3p": 17, "N 2p": 1, "H 1s": 1, "the rest": 2}, "shares_within_0.3_eV_of_the_conduction_band_bottom_percent": {"C 2p": 52, "O 2p": 44, "H 1s": 1, "N 2p": 1, "the rest": 3}, "shares_of_the_highest_filled_state_percent": {"C 2p": 54, "O 2p": 25, "Cl 3p": 19, "N 2p": 1, "the rest": 2}, "shares_of_the_lowest_empty_state_percent": {"C 2p": 54, "O 2p": 43, "the rest": 2}}, "structure": {"cell": {"a": 19.393, "b": 3.617, "c": 18.333, "beta": 115.85}, "sites": [["C", "8f", 0.0164, 0.1328, 0.0789], ["C", "8f", 0.0578, 0.1911, 0.4826], ["C", "8f", 0.0754, 0.0444, 0.5678], ["C", "8f", 0.1875, 0.3204, 0.8524], ["H", "8f", 0.0809, 0.1013, 0.7928], ["H", "8f", 0.0974, 0.3633, 0.88], ["H", "8f", 0.175, 0.1587, 0.7398], ["H", "8f", 0.2145, 0.463, 0.462], ["H", "8f", 0.2133, 0.0813, 0.5723], ["H", "8f", 0.2317, 0.2384, 0.1875], ["O", "8f", 0.1104, 0.3555, 0.4742], ["O", "8f", 0.1417, 0.0941, 0.6221], ["N", "8f", 0.1158, 0.2574, 0.84], ["N", "8f", 0.2122, 0.2202, 0.798], ["N", "8f", 0.2353, 0.4801, 0.9214], ["Cl", "8f", 0.0379, 0.298, 0.1756]], "relaxed_in": "r²SCAN+rVV10", "starting_structure": "a measured one from the Crystallography Open Database"}, "ground_state": {"method": "r²SCAN+rVV10", "program": "our DFT code", "energy_above_hull_meV_per_atom": 182, "magnetic_order": "none"}, "notes_on_the_results": {"notes": ["What a shell has below the lowest energy that is counted, as in the 2s bands of N, O and F, is left out, so its count can be short. That limit may run through a band here, so the marks and centres of H 1s and N 2p may depend on it.", "The remaining notes are on the crystal's structure and ground state.", "In our tests on crystals of molecules, so narrow a gap in r²SCAN+rVV10 was typically 25 to 40% narrower than HSE06's, which may itself be too narrow."]}, "run_times": {"this_property": ["Our DFT code, r²SCAN+rVV10 single point with density of states (64 atoms, 7×7×7 k-mesh, 16×16×16 k-mesh for the density of states): 14 min on 16 vCPUs (AMD EPYC)."]}}